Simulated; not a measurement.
{"formula": "LaPt2Au10", "space_group": "Fmmm", "property": "optical response and colour of a metal", "method": {"name": "r²SCAN", "program": "dft", "known_error": "In our tests on 21 metals, its reflectance near 633 nm missed the measured one by 4 percentage points in the median, but by 19 to 28 in copper, TiN and AuAl₂, and in an earlier test by 38 in VN."}, "notes": ["The spectrum is that of independent particles, without local fields or spin–orbit coupling. The free electrons' damping isn't calculated, but taken as 0.1 eV. The transitions between bands are smeared by 0.1 eV, and their lifetimes, which would smooth peaks and dips, are left out.", "A reflectance is a flat surface's at normal incidence, and the colour is that of its mirror reflection in daylight. They and ε are means over polarisations. The film is free-standing and has that mean ε, and the sunlight is AM1.5G. The sphere is far smaller than the wavelength, and a value for a range is a mean over photon energy.", "r²SCAN puts the filled d bands of Au too high, so any transitions from them begin too low, in a true metal by some tenths of an eV. r²SCAN misplaces the f levels of La, so the transitions from or to them are unreliable.", "The lowest plasmon is taken as the first energy at which ε₁ rises through zero with an ε₂ under 2, or under 5 if that zero is sharp."], "values": {"unscreened_plasma_energy_of_free_electrons_eV": 4.5, "least_unscreened_plasma_energy_over_polarisations_eV": 3.54, "polarisation_of_plasmon_and_onset": "along c", "lowest_plasmon_eV": null, "interband_onset_eV": null, "reflectance_percent": {"450 nm": 54, "550 nm": 56, "633 nm": 58, "650 nm": 59}, "permittivity_at_633_nm": {"ε1": -4.3, "ε2": 19}, "interband_ε2": {"0.5 eV": 49, "0.75 eV": 47, "1 eV": 36, "1.25 eV": 29, "1.5 eV": 22, "2 eV": 19, "3 eV": 12, "5 eV": 6.0}, "plasmonic_quality_−ε1/ε2_at_633_nm": 0.22, "colour_CIELAB": {"L*": 79, "a*": 0, "b*": 2, "C*": 2}, "sunlight_absorbed_by_an_opaque_piece_percent": 38, "daylight_through_a_10_nm_film_percent": 25, "width_of_hyperbolic_range_eV": 0.0, "absorption_of_a_small_sphere_in_water_um2_per_um3": {"400 to 700 nm": 18, "700 to 1350 nm": 4.9}, "mean_interband_ε2_from_800_to_2500_nm": 36}, "structure": {"cell": {"a": 5.667, "b": 12.981, "c": 13.391}, "sites": [["La", "4a", 0, 0, 0], ["Pt", "8e", 0.25, 0.25, 0], ["Au", "8d", 0.25, 0, 0.25], ["Au", "16m", 0, 0.1087, 0.3926], ["Au", "16m", 0, 0.1741, 0.1682]], "relaxed_in": "r²SCAN", "starting_structure": "a calculated one from the Alexandria database"}, "ground_state": {"method": "r²SCAN", "program": "dft", "energy_above_hull_meV_per_atom": 50, "magnetic_order": "none"}, "notes_on_the_results": {"notes": ["The free electrons' plasma energy is 4.50 eV (3.5 along a, 4.6 along b and 5.2 along c). The plasmon is given for light polarised along c, where the crystal conducts best. That polarisation's ε₁ first rises through zero at 6.76 eV, but with an ε₂ of 3.6 that is too damped to count as a plasmon. With such a loss a zero counts only if its width is under a fifth of its energy, and this one's width is 6.07 eV. That polarisation has no plasmon up to 24 eV.", "For light polarised along c, the ε₂ of the transitions between bands is already over 1 at 0.3 eV, the lowest energy that is looked at, so no onset is given.", "At 633 nm, depending on the polarisation, it reflects 62% along a, 54% along b and 58% along c, a contrast of 7 points by the unrounded values.", "The absorption of a small sphere of it in water has no strong, clear peak between 0.5 and 5 eV, but rises to 79 μm² per μm³ by 5 eV. The sphere's plasmon needs ε₁ near −3.5 and a small ε₂.", "From 0.82 eV to 1.83 eV, ε₁ is negative for one polarisation and positive for another, and that is the widest of several such stretches. But to count as hyperbolic it has to be larger in size than ε₂ in both, and no such range is 0.05 eV wide. Within that stretch it comes nearest at 1.64 eV, where ε is 7.7 + 28i along a, −8.3 + 18i along b and −12 + 18i along c."]}, "run_times": {"this_property": ["r²SCAN single point with independent-particle optics (13 atoms, 256 k-points, 128-point k-mesh for the optics, 214 bands, k·p interpolation between the k-points): 6.7 min on 4 vCPUs (Intel Xeon)."]}}